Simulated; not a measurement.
{"formula": "CaY3Ga2", "space_group": "Pmc2_1", "property": "electric field gradients and quadrupole couplings", "method": {"name": "r²SCAN", "program": "dft", "known_error": "In our tests on 74 crystals, none a known magnet or with a U, 83 quadrupole couplings lay typically 10% from the measured ones, but small ones can be far off, and in four salts with nearly degenerate d orbitals Fe's Mössbauer splittings were mostly 1.6 to 3 times too large."}, "notes": ["The gradients are for atoms at rest. Vzz is the tensor's principal value of largest size. A coupling is the size of eQVzz/h, for the isotope's tabulated quadrupole moment Q (Stone, IAEA, INDC(NDS)-0833, 2021). A site's number counts its element's sites in the structure's order."], "caution": "Some of these results are doubtful; see the notes after them.", "structure": {"cell": {"a": 5.09, "b": 9.077, "c": 6.771}, "sites": [["Ca", "2a", 0, 0.0441, 0], ["Y", "2a", 0, 0.3258, 0.3178], ["Y", "2b", 0.5, 0.1683, 0.7065], ["Y", "2b", 0.5, 0.4638, 0.0251], ["Ga", "2a", 0, 0.347, 0.7732], ["Ga", "2b", 0.5, 0.1618, 0.2541]], "relaxed_in": "r²SCAN", "starting_structure": "a calculated one from the Alexandria database"}, "values": {"sites": {"Ca": {"Vzz_1e21_V_per_m2": 0.4, "asymmetry": 0.67, "isotope": "43Ca", "quadrupole_coupling_size_MHz": 0.398, "highest_NQR_line_MHz": 0.081}, "Y1": {"Vzz_1e21_V_per_m2": -4.99, "asymmetry": 0.79}, "Y2": {"Vzz_1e21_V_per_m2": -1.7, "asymmetry": 0.84}, "Y3": {"Vzz_1e21_V_per_m2": -1.39, "asymmetry": 0.44}, "Ga1": {"Vzz_1e21_V_per_m2": 2.54, "asymmetry": 0.64, "Vzz_axis": "at 86° to its shortest bond (to Y)", "isotope": "69Ga", "quadrupole_coupling_size_MHz": 10.5, "highest_NQR_line_MHz": 5.59}, "Ga2": {"Vzz_1e21_V_per_m2": 3.28, "asymmetry": 0.78, "isotope": "69Ga", "quadrupole_coupling_size_MHz": 13.6, "highest_NQR_line_MHz": 7.44}}}, "ground_state": {"method": "r²SCAN", "program": "dft", "energy_above_hull_meV_per_atom": 64, "magnetic_order": "antiferromagnetic", "kind_of_order_is_decided_in_this_method": false}, "notes_on_the_results": {"notes": ["By Löwdin's projections, Ga1's p orbital along the axis of Vzz holds 0.88 electrons, and the two across it 0.94 each on average; Ga2's p orbital along the axis of Vzz holds 0.89 electrons, and the two across it 0.96 each on average. These counts move charge from anions to cations, so they compare only between sites with like neighbours, and to about 0.03 electron. In our tests an imbalance of under 0.2 electron followed the gradient poorly.", "At Ca, Y1, Y2 and Y3, a coarser mesh of k-points may change the gradient by up to a quarter, or by 0.04 × 10²¹ V/m² where it is small.", "The gradients are those of the magnetic state, whose order, uneven filling of the orbitals or slight distortion can give a site a gradient or an asymmetry that the structure's symmetry forbids. Where it makes a site's atoms differ, the largest is given. Vzz runs from +2.41 to +2.54 at Ga1, from +3.05 to +3.28 at Ga2, from +0.36 to +0.40 at Ca, from −4.99 to −3.42 at Y1, from −1.70 to +1.32 at Y2 and from −1.39 to +1.31 at Y3. An NQR line leaves out the hyperfine field of that order, which would split it.", "Where the asymmetry is near 1, Vzz's sign and axis say little.", "The remaining notes are on the crystal's structure and ground state.", "The magnetic order is undecided, since the lowest states are too close to rank with confidence. DFT often gives a metal weak moments that the real one lacks, so this one's may not be real.", "In its magnetic order, a distortion strains the crystal by up to 0.2% and shifts atoms by up to 0.03 Å, which is averaged out in the structure that is given."]}, "run_times": {"this_property": ["r²SCAN single point with electric field gradients, 2 runs (24 atoms, spin-polarised): 3.6 min (150 k-points) and 6.5 min (336 k-points) on 16 vCPUs (AMD EPYC).", "r²SCAN single point (24 atoms, 150 k-points, spin-polarised): 4.2 min on 16 vCPUs (AMD EPYC).", "Together these used 3.8 vCPU-hours."]}}